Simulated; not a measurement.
{"formula": "Ba2HfO2S2", "space_group": "I4/mmm", "property": "lattice thermal conductivity", "of": {"temperature_K": 600}, "method": {"name": "the phonons' Boltzmann equation with three-phonon, four-phonon and isotope scattering, and wave-like tunnelling between branches, on forces from r²SCAN", "program": "The DFT code, phono3py 4.13 and FourPhonon 1.3, with our own scripts for the force constants", "known_error": "In our tests near 300 K, some in PBEsol, crystals that were too anharmonic for this method or had imaginary modes came out at 0.3 to 4 times the measured value."}, "notes": ["The crystal is taken as perfectly ordered, and any mixing of its elements on one kind of site, as in a solid solution, would usually lower the conductivity, and greatly if their masses differ widely.", "Wavevectors q are in the reciprocal axes of the conventional cell.", "The values leave out spin–orbit coupling.", "The remaining notes are on the crystal's structure and ground state.", "The gap in r²SCAN is typically 20 to 30% too narrow, by our tests.", "With spin–orbit coupling a gap in r²SCAN is usually too narrow, so it needn't be nearer the real one than the gap without."], "caution": "Some of these results are doubtful; see the notes after them.", "structure": {"cell": {"a": 4.314, "c": 15.804}, "sites": [["Ba", "4e", 0, 0, 0.3682], ["Hf", "2a", 0, 0, 0], ["O", "4c", 0, 0.5, 0], ["S", "4e", 0, 0, 0.1627]], "relaxed_in": "r²SCAN", "starting_structure": "a calculated one from the Alexandria database"}, "values": {"conductivity_W_per_m_K": null}, "ground_state": {"method": "r²SCAN", "program": "dft", "energy_above_hull_meV_per_atom": 87, "magnetic_order": "none"}, "notes_on_the_results": {"notes": ["The conductivity isn't settled, since at 600 K the calculated widths of its phonons are on average 8.7% of their frequencies, and we trust this perturbation theory only up to 8%. Without four-phonon scattering, whose calculated rates are unsure once they are so high, the mean width would be 4.5%. The fitted force constants give no imaginary phonon.", "The solution itself came to 1.55 W/(m K), as a mean over directions. That and the figures below may be far off, and count as no values. In our tests, crystals that were too anharmonic mostly came out at 0.4 to 0.9 times their measured conductivities, but CuI at 4 times. The force constants were fitted to the forces in 98 randomly displaced supercells, with Born charges found by perturbation theory with r²SCAN.", "By direction, the solution came to 2.01 W/(m K) in the plane of a and b, and 0.62 along c.", "The heat capacity is 1.92 MJ/(m³ K). In displacements as large as classical thermal motion's, the cubic forces are 22% of the harmonic ones. The strongest bonds set that figure, which says little of a loosely held atom. Over all the modes, most of which carry little heat, the phonons' widths are on average 8.7% of their frequencies, and would be 4.5% without four-phonon scattering. Four-phonon collisions make 32% of the scattering of those that carry the heat.", "Half of the heat is carried by phonons below 80 cm⁻¹, and nine tenths below 306, in a spectrum that reaches 629. Half is carried by free paths of over 3.0 nm, in modes that hold 4.2% of the heat capacity. Half is carried by phonons that are faster than 2.3 km/s, and half by those that live longer than 1.7 ps. These medians follow whichever modes still carry the heat, so more scattering can raise them. Those figures are of the mean over directions. In the worst one, half of the heat is carried by modes that hold 0.23% of the heat capacity, and the carriers' velocities have a median component that way of 1.7 km/s, and their lifetimes a median of 3.8 ps. In the best, those are 3.1%, 1.9 km/s and 1.6 ps.", "By frequency, in steps of 50 cm⁻¹ from zero, the shares of the heat are 35, 29, 14, 3, 5, 4, 4 and 4%, with 3% above 400. By branch, counted from the lowest at each wavevector, the first 6 carry 26, 9, 15, 5, 6 and 5%, and the other 15 together 34%.", "These are the 8 modes with the largest shares of the heat on this mesh of 1,350 wavevectors, each with its number of equivalent wavevectors, its frequency, speed and lifetime, and their joint share: branch 1 at q = (1/15, 0, 0), ×4, 11 cm⁻¹, 2.3 km/s, 140 ps, 7.9%; branch 1 at q = (1/15, 0, 1/3), ×8, 25 cm⁻¹, 2.9 km/s, 9.7 ps, 2.0%; branch 3 at q = (1/15, 1/15, 1/3), ×8, 48 cm⁻¹, 5.2 km/s, 3.5 ps, 2.0%; branch 1 at q = (1/15, 1/15, 0), ×4, 16 cm⁻¹, 2.4 km/s, 34 ps, 1.8%; branch 3 at q = (1/15, 0, 1/3), ×8, 36 cm⁻¹, 4.0 km/s, 4.4 ps, 1.8%; branch 3 at q = (1/15, 0, 0), ×4, 27 cm⁻¹, 5.2 km/s, 4.9 ps, 1.5%; branch 1 at q = (2/15, 0, 0), ×4, 24 cm⁻¹, 2.4 km/s, 30 ps, 1.5%; branch 3 at q = (2/15, 1/15, 1/3), ×16, 67 cm⁻¹, 4.6 km/s, 1.7 ps, 1.3%. The modes nearest Γ also stand for the longer waves that the mesh misses, so their shares, and those of the lowest frequencies, depend on the mesh. The four-phonon rates are sampled at random, so the lifetime and share of a mode that is scattered mostly that way can be far off.", "It would be 59% higher without four-phonon scattering, the same with one isotope of each element, and 3% lower by relaxation times, which treat every collision as resisting the flow. Tunnelling between modes gives 21% of it, or 0.32 W/(m K), which is left out of the shares of the heat above. Our own correction for the longest sound waves, which phono3py's mesh samples poorly, gives 7% of the conductivity. In grains of 100 nm, whose walls scatter every phonon, it is 1.37 W/(m K), or 88% as much. That includes 0.32 W/(m K) of tunnelling, which was calculated again with the walls' scattering added to the modes' widths. Of the heat in those grains, tunnelling aside, half is carried below 90 cm⁻¹ and nine tenths below 334, and the lowest three branches carry 44%. With tunnelling, the conductivity within such a grain is 1.78 W/(m K) along a, 1.78 along b and 0.55 along c. Tunnelling isn't calculated again for the mean values without four-phonon scattering and with one isotope of each element, but is held at 0.32 W/(m K).", "By the fitted force constants, the lowest optical mode at Γ is 63 cm⁻¹, moving the atoms mostly perpendicular to c, with 64% of its kinetic energy on Hf, 15% on Ba, 12% on O and 10% on S; and the lowest mode of the waves that double the cell, at the zone-boundary point q = (0, 0, 1), is 32 cm⁻¹, moving the atoms mostly perpendicular to c, with 50% of its kinetic energy on Hf and 38% on Ba. Under 40 cm⁻¹ the fit can be off by tens of cm⁻¹, and can hide a weak instability. A mode can be low because its atoms are heavy, so these shares needn't show which atom is held most loosely.", "At 600 K its phonons are strongly damped. Heat then also shifts their frequencies, which is left out, and can change the value by a third or more.", "A separate calculation of its harmonic spectrum, by frozen waves, found no imaginary mode at its own wavevectors."]}, "run_times": {"this_property": ["Drawing of randomly displaced supercells: 1 s on 4 vCPUs (AMD EPYC).", "r²SCAN single point, 102 runs: from 9 s (21 atoms, 2×2×2 k-mesh) to 63 s (35 atoms, 2×2×2 k-mesh) on 4 vCPUs (Intel Xeon), summing to 40 min.", "r²SCAN DFPT permittivity and Born charges with their ground state (7 atoms, 100 k-points, further k-points of its own for the field's response): 26 s on 4 vCPUs (Intel Xeon).", "phono3py and FourPhonon, phonon Boltzmann transport with three-phonon scattering and randomly sampled four-phonon processes, after a fit of force constants to given forces (7 atoms, 1,350 three-phonon q-points): 2.6 min on 16 vCPUs (Intel Xeon).", "Together these used 3.4 vCPU-hours."]}}